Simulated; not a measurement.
{"formula": "LaCeSe3", "space_group": "Pnma", "property": "Bader charges", "method": {"name": "r²SCAN+rVV10, with Bader's analysis of the density", "program": "our DFT code", "known_error": "In our tests on over 100 crystals, our DFT code's and VASP's mean charges of an element differed by 0.01 e in the median, and by about 0.3 e at most, in perchlorates, where our DFT code's match a calculation with all the electrons."}, "notes": ["A Bader charge is not an oxidation state: in a salt it's usually smaller, and in an alloy it also counts how the atoms share the space.", "Our own script averages the atoms' charges, and gives any maximum of the density on a bond between two like atoms of a non-metal or metalloid to those atoms.", "The remaining notes are on the crystal's structure and ground state.", "r²SCAN leaves the 4f electron of trivalent Ce at the Fermi level, which can make an insulator a metal. A partly filled 4f shell has several states in r²SCAN, and a calculation can end in one that is up to 0.1 eV per atom above the lowest.", "Beside the open 4f shell of trivalent Ce, Eu or Yb, the gap in r²SCAN+rVV10 usually opens at the 4f levels, and was 4 to 8 times too narrow in our tests on five oxides.", "r²SCAN+rVV10 can choose the wrong magnetic order, or give one to a crystal that really has none."], "caution": "The crystal's structure or ground state is in some doubt; see the notes after the results.", "structure": {"cell": {"a": 7.885, "b": 4.268, "c": 16.363}, "sites": [["La", "4c", 0.1376, 0.25, 0.204], ["Ce", "4c", 0.267, 0.25, 0.9572], ["Se", "4c", 0.0078, 0.25, 0.3919], ["Se", "4c", 0.1507, 0.25, 0.7811], ["Se", "4c", 0.3736, 0.25, 0.566]], "relaxed_in": "r²SCAN+rVV10", "starting_structure": "a calculated one from the Alexandria database"}, "values": {"mean_charges_e": {"La": 1.83, "Ce": 1.8, "Se": -1.21}, "mean_basin_volumes_Å3": {"La": 21.5, "Ce": 21.0, "Se": 31.7}}, "ground_state": {"method": "r²SCAN+rVV10", "program": "our DFT code", "energy_above_hull_meV_per_atom": 0, "magnetic_order": "antiferromagnetic", "kind_of_order_is_decided_in_this_method": false}, "notes_on_the_results": {"notes": ["The remaining notes are on the crystal's structure and ground state.", "The magnetic order is undecided, since the lowest states are too close to rank with confidence."]}, "run_times": {"this_property": ["Our DFT code, r²SCAN+rVV10 single point with Bader charges (40 atoms, 108 k-points, spin-polarised): 19 min on 32 vCPUs (Intel Xeon)."]}}